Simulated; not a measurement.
{"formula": "(SCl3)(AsF6)", "space_group": "P2_12_12_1", "property": "Bader charges", "method": {"name": "r²SCAN+rVV10, with Bader's analysis of the density", "program": "our DFT code", "known_error": "In our tests on over 100 crystals, our DFT code's and VASP's mean charges of an element differed by 0.01 e in the median, and by about 0.3 e at most, in perchlorates, where our DFT code's match a calculation with all the electrons."}, "notes": ["A Bader charge is not an oxidation state: in a salt it's usually smaller, and in an alloy it also counts how the atoms share the space.", "Our own script averages the atoms' charges, and gives any maximum of the density on a bond between two like atoms of a non-metal or metalloid to those atoms.", "The remaining notes are on the crystal's structure and ground state.", "In a crystal of molecules, the gap in r²SCAN+rVV10 was typically 35 to 45% narrower than by G₀W₀ in our tests."], "structure": {"cell": {"a": 7.625, "b": 8.461, "c": 11.954}, "sites": [["As", "4a", 0.2013, 0.0326, 0.3152], ["S", "4a", 0.1535, 0.477, 0.4758], ["Cl", "4a", 0.1332, 0.5077, 0.8798], ["Cl", "4a", 0.1576, 0.6818, 0.5567], ["Cl", "4a", 0.2164, 0.3242, 0.5942], ["F", "4a", 0.0239, 0.9345, 0.3723], ["F", "4a", 0.0989, 0.0396, 0.1856], ["F", "4a", 0.107, 0.2141, 0.3501], ["F", "4a", 0.1188, 0.8686, 0.758], ["F", "4a", 0.1919, 0.9707, 0.9445], ["F", "4a", 0.2011, 0.147, 0.781]], "relaxed_in": "r²SCAN+rVV10", "starting_structure": "a calculated one from the Materials Project"}, "values": {"mean_charges_e": {"As": 3.26, "S": 1.07, "Cl": -0.05, "F": -0.7}, "mean_basin_volumes_Å3": {"As": 5.0, "S": 14.0, "Cl": 27.2, "F": 15.2}}, "ground_state": {"method": "r²SCAN+rVV10", "program": "our DFT code", "energy_above_hull_meV_per_atom": 0, "magnetic_order": "none"}, "run_times": {"this_property": ["Our DFT code, r²SCAN+rVV10 single point with Bader charges (44 atoms, 72 k-points): 83 s on 16 vCPUs (Intel Xeon)."]}}